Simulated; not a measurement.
{"formula": "Ta4Nb2In3C3", "space_group": "C2/c", "property": "plasma frequency and Fermi velocity", "method": {"name": "r²SCAN", "program": "The DFT code and BoltzTraP2 26.3.1", "known_error": "In our tests on 28 metals, its plasma frequencies missed the measured ones by 13% in the median and were mostly too high, most of all in the magnets Fe and FeSn, at 1.7 and 2.6 times the measured."}, "notes": ["BoltzTraP2 interpolated the bands from 3282 irreducible k-points. The sums over the Fermi surface are at 300 K, without spin–orbit coupling. The plasma frequency is Drude's, unscreened. All electrons are taken to have one mean free path λ, which isn't calculated. Correlations that make electrons heavier are left out."], "values": {"plasma_frequency_eV": 4.02, "rms_fermi_velocity_1e5_m_per_s": 4.91, "resistivity_times_mean_free_path_1e-16_ohm_m2": 16.1, "lowest_plasma_frequency_eV": 2.84, "highest_plasma_frequency_eV": 4.5, "resistivity_times_mean_free_path_along_best_axis_1e-16_ohm_m2": 13.2, "resistivity_times_mean_free_path_along_worst_axis_1e-16_ohm_m2": 28.4}, "structure": {"cell": {"a": 9.48, "b": 5.473, "c": 14.787, "beta": 102.33}, "sites": [["Ta", "8f", 0.1108, 0.0856, 0.0826], ["Ta", "8f", 0.2236, 0.0821, 0.4174], ["Nb", "8f", 0.0541, 0.4178, 0.9159], ["In", "4e", 0, 0.9185, 0.25], ["In", "8f", 0.1678, 0.4157, 0.2506], ["C", "4c", 0.25, 0.25, 0], ["C", "8f", 0.0846, 0.2465, 0.5]], "relaxed_in": "r²SCAN", "starting_structure": "a calculated one from the Open Quantum Materials Database"}, "ground_state": {"method": "r²SCAN", "program": "dft", "energy_above_hull_meV_per_atom": 35, "magnetic_order": "none"}, "notes_on_the_results": {"notes": ["The plasma frequency is 4.50 eV along b, 4.49 along a and 2.84 normal to the ab plane, with a root mean square of 4.02. On their own k-mesh, these sums have 0.40 states per eV and atom at the Fermi level.", "The resistivity times λ is 13.2 × 10⁻¹⁶ Ω m² along a, 13.2 along b and 28.4 normal to the ab plane, with a harmonic mean of 16.1."]}, "run_times": {"this_property": ["r²SCAN single point with band energies, 13 runs (24 atoms, 120 k-points): from 12 s (bands at 61 k-points) to 3.7 min (bands at 821 k-points) on 16 vCPUs, summing to 21 min.", "BoltzTraP2, band interpolation and Boltzmann transport, 4 runs (24 atoms): from 3 s (9 bands, 61 irreducible k-points) to 8 s (10 bands, 1,175 irreducible k-points) on 4 vCPUs, summing to 20 s.", "BoltzTraP2, band interpolation and Boltzmann transport (24 atoms, 10 bands, 3,282 irreducible k-points): 31 s on 32 vCPUs (AMD EPYC).", "Together these used 5.8 vCPU-hours."]}}